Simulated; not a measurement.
{"formula": "Sr8InAl2", "space_group": "Immm", "property": "orbital make-up of the electronic states", "method": {"name": "r²SCAN, with Löwdin's projections of the states", "program": "our DFT code", "known_error": "In our tests on 61 crystals, our DFT code and VASP agreed within 0.05 eV on a centre and 1 point on a share nine times in ten, but another choice of orbitals often changes a share by 10 to 60% of itself, and typically moves a centre by 0.1 eV, or by 0.3 for an early metal's d and 0.7 for a metal's p."}, "notes": ["Our DFT code projects the states on free atoms' orbitals, made orthogonal by Löwdin's method, and our own script averages over energy, so counts and shares are approximate.", "A shell's centre is the mean energy of the middle 80% of its filled states, over all its element's atoms, and its marks are the means around their 10% and 90% points. Its count includes its share of the bonds, so a formally empty shell has one too.", "Energies are from the Fermi level, and states are counted down to −17 eV. A shell may have gaps between its marks, so its centre is a mean and needn't be a level. Weight in a distant band can pull a mark far out, and the centre too.", "Densities of states are of both spins, and are converged to about 5%, except beside narrow peaks and in dips. Those at the Fermi level are averaged over about 0.1 eV, so beside a steep edge they take in its tail.", "The rest of the states lies in shells that aren't named, such as most elements' outer s, or in no orbital, as between the atoms. Most metals' empty p shells aren't projected on, so their neighbours' counts and shares take in part of that weight.", "The empty d shell of Sr is projected on for the shares, and not for the counts.", "The d shell of Sr is wide enough to take in part of the neighbours' states, so its weight at the Fermi level can be too high.", "These states are calculated without spin–orbit coupling, which would split In 5p."], "caution": "The crystal's structure or ground state is in some doubt; see the notes after the results.", "values": {"filled_shells": {"In 5s": {"electrons_per_atom": 1.6, "centre_eV": -4.99, "lower_mark_eV": -5.4, "upper_mark_eV": -3.3}, "In 5p": {"electrons_per_atom": 3.8, "centre_eV": -0.93, "lower_mark_eV": -2.1, "upper_mark_eV": -0.3}, "Al 3p": {"electrons_per_atom": 3.7, "centre_eV": -0.95, "lower_mark_eV": -2.1, "upper_mark_eV": -0.4}}, "states_at_the_fermi_level_per_eV_per_atom": 0.39, "mean_states_per_eV_per_atom_in_ranges_from_the_fermi_level": {"−1.5 to 0 eV": 0.79, "−0.3 to 0 eV": 0.37, "0 to 0.3 eV": 0.55, "0 to 1.5 eV": 0.94}, "shares_at_the_fermi_level_percent": {"Sr 4d": 62, "Al 3p": 14, "In 5p": 10, "the rest": 14}, "states_at_the_fermi_level_per_eV_per_atom_of_its_element": {"Sr 4d": 0.33, "In 5s": 0.007, "In 5p": 0.43, "Al 3p": 0.3}}, "structure": {"cell": {"a": 5.652, "b": 8.928, "c": 17.025}, "sites": [["Sr", "4g", 0, 0.3035, 0], ["Sr", "4i", 0, 0, 0.1496], ["Sr", "8l", 0, 0.2196, 0.3416], ["In", "2b", 0, 0.5, 0.5], ["Al", "4j", 0.5, 0, 0.3115]], "relaxed_in": "r²SCAN", "starting_structure": "a calculated one from the Alexandria database"}, "ground_state": {"method": "r²SCAN", "program": "our DFT code", "energy_above_hull_meV_per_atom": 88, "magnetic_order": "ferromagnetic", "kind_of_order_is_decided_in_this_method": false}, "notes_on_the_results": {"notes": ["Within 1.5 eV of the Fermi level the density of states, per eV and atom and averaged over about 0.1 eV, is highest (1.65) at −0.50 eV. It stays above half of that from −0.88 to −0.33 eV. Within 1.5 eV of the Fermi level it is lowest (0.33) at −0.10 eV.", "The remaining notes are on the crystal's structure and ground state.", "The magnetic order is undecided, since a rougher run with opposed spins, which are slight within the atomic spheres, ended near or below parallel spins and wasn't followed up. DFT often gives a metal weak moments that the real one lacks, so this one's may not be real."]}, "run_times": {"this_property": ["Our DFT code, r²SCAN single point with density of states, 2 runs (11 atoms, 7×7×7 k-mesh, 12×12×12 k-mesh for the density of states, spin-polarised): 3.1 to 3.2 min each on 16 vCPUs (Intel Xeon).", "Of these, the runs added for the analysis of the shells (methods run: r²SCAN) used 50 vCPU-minutes.", "Of these, the runs added for the analysis of the Fermi level (methods run: r²SCAN) used 52 vCPU-minutes.", "A calculation may also rest on runs that weren't added for it."]}}